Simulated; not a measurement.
{"formula": "Na3Li2I3Br2", "space_group": "I4/mmm", "property": "refractive index and optical absorption", "method": {"name": "r²SCAN with spin–orbit coupling, by independent particles, with the shift that would give HSE06's gap without the coupling, and without excitons, local fields or phonons", "program": "dft", "known_error": "In our tests it missed 15 measured gaps of compounds of Tl, Pb or Bi by 0.4 eV on average, mostly too low, and eight refractive indices were 4% too high."}, "notes": ["Each transition is smeared by 0.1 eV, which limits how well an onset is placed.", "The onsets rest on HSE06's gap, which is too narrow in such halides, and leave out excitons, which lower a real edge and so take back part of that error. In our tests on five, that gap lay from 1.5 eV under the measured edge of absorption to 0.3 above it.", "The remaining notes are on the crystal's structure and ground state.", "The gap of a halide in r²SCAN+rVV10 is typically 25 to 35% too narrow, by our tests.", "With spin–orbit coupling a gap in r²SCAN+rVV10 is usually too narrow, so it needn't be nearer the real one than the gap without."], "structure": {"cell": {"a": 4.538, "c": 28.734}, "sites": [["Na", "2a", 0, 0, 0], ["Na", "4e", 0, 0, 0.392], ["Li", "4d", 0, 0.5, 0.25], ["I", "2b", 0, 0, 0.5], ["I", "4e", 0, 0, 0.1137], ["Br", "4e", 0, 0, 0.2884]], "relaxed_in": "r²SCAN+rVV10", "starting_structure": "a calculated one from the Alexandria database"}, "values": {"refractive_index_at_long_wavelengths": 1.79, "electronic_permittivity": 3.22, "refractive_index_at_589_nm": 1.84, "refractive_index_at_589_nm_by_polarisation": {"across c": 1.84, "along c": 1.83}, "birefringence_at_long_wavelengths": 0.01, "birefringence_at_589_nm": 0.01, "abbe_number": 26, "onset_of_direct_absorption_at_1_per_μm_eV": 4.47, "onset_above_band_gap_eV": 0.06, "onset_of_direct_absorption_at_10_per_μm_eV": 5.65, "direct_absorption_at_589_nm_per_μm": 0, "efficiency_of_an_ideal_solar_cell_0.5_μm_thick_by_direct_absorption_percent": 0.0}, "ground_state": {"method": "r²SCAN+rVV10", "program": "dft", "energy_above_hull_meV_per_atom": 37, "magnetic_order": "none"}, "notes_on_the_results": {"notes": ["Every transition is moved up by 0.31 eV, which without the coupling would make the least direct gap 4.73 eV, as in HSE06. The coupling narrows r²SCAN's least direct gap by 0.32 eV, to 4.10 eV, which the shift makes 4.41 eV. It narrows r²SCAN's band gap by 0.32 eV, and the same change turns the 4.73 eV in HSE06 into 4.41 eV.", "The polarisations' onsets lie close together: their spread, from where one reaches 1 per μm to where all do, is 0.03 eV.", "Up to 11 eV, the mean ε₂, smoothed by 0.1 eV, has peaks of 5.2 at 7.0 eV and 5.6 at 8.5 eV.", "Without the coupling, by the same functional and shift, absorption would reach 1 per μm at 4.75 eV, which is 0.02 eV above its band gap of 4.73 eV; the index at 589 nm would be 1.83; the Abbe number would be 27.2; a film's efficiency would be 0.0%."]}, "run_times": {"this_property": ["r²SCAN single point, 2 runs (10 atoms): 8 s (49 k-points) and 11 s (128 k-points) on 4 vCPUs (Intel Xeon).", "r²SCAN single point with band energies, 4 runs (10 atoms, 49 k-points): from 8 s (bands at 4 k-points) to 16 s (bands at 49 k-points) on 4 vCPUs (Intel Xeon), summing to 41 s.", "HSE06 single point with band energies (10 atoms, 25 k-points, bands at 4 k-points): 15 s on 16 vCPUs (Intel Xeon).", "r²SCAN+SOC single point with band energies (10 atoms, 49 k-points, with a search for the band edges over many further k-points): 13 s on 16 vCPUs (AMD EPYC).", "r²SCAN+SOC single point with independent-particle optics (10 atoms, 147 k-points, 9,408-point k-mesh for the optics, 204 bands): 6.7 min on 16 vCPUs (AMD EPYC).", "r²SCAN single point with independent-particle optics (10 atoms, 147 k-points, 9,408-point k-mesh for the optics, 102 bands): 78 s on 16 vCPUs (Intel Xeon).", "r²SCAN single point with independent-particle optics (10 atoms, 72 k-points, 102 bands, k·p interpolation between the k-points): 59 s on 4 vCPUs (Intel Xeon).", "Together these used 2.4 vCPU-hours."]}}